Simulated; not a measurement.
{"formula": "Ca2Rh2Sn", "space_group": "Immm", "property": "orbital make-up of the electronic states", "method": {"name": "r²SCAN, with Löwdin's projections of the states", "program": "our DFT code", "known_error": "In our tests on 61 crystals, our DFT code and VASP agreed within 0.05 eV on a centre and 1 point on a share nine times in ten, but another choice of orbitals often changes a share by 10 to 60% of itself, and typically moves a centre by 0.1 eV, or by 0.3 for an early metal's d and 0.7 for a metal's p."}, "notes": ["Our DFT code projects the states on free atoms' orbitals, made orthogonal by Löwdin's method, and our own script averages over energy, so counts and shares are approximate.", "A shell's centre is the mean energy of the middle 80% of its filled states, over all its element's atoms, and its marks are the means around their 10% and 90% points. Its count includes its share of the bonds, so a formally empty shell has one too.", "Energies are from the Fermi level, and states are counted down to −12 eV, or −17 for Sn 5s and Sn 5p. A shell may have gaps between its marks, so its centre is a mean and needn't be a level. Weight in a distant band can pull a mark far out, and the centre too.", "Densities of states are of both spins, and are converged to about 5%, except beside narrow peaks and in dips. Those at the Fermi level are averaged over about 0.1 eV, so beside a steep edge they take in its tail.", "The rest of the states lies in shells that aren't named, such as most elements' outer s, or in no orbital, as between the atoms. Most metals' empty p shells aren't projected on, so their neighbours' counts and shares take in part of that weight.", "The empty d shell of Ca is projected on for the shares, and not for the counts.", "The d shell of Ca is wide enough to take in part of the neighbours' states, so its weight at the Fermi level can be too high.", "These states are calculated without spin–orbit coupling, which would split Sn 5p."], "caution": "The crystal's structure or ground state is in some doubt; see the notes after the results.", "structure": {"cell": {"a": 4.218, "b": 5.846, "c": 8.925}, "sites": [["Ca", "4i", 0, 0, 0.2985], ["Rh", "4g", 0, 0.2706, 0], ["Sn", "2b", 0, 0.5, 0.5]], "relaxed_in": "r²SCAN", "starting_structure": "a calculated one from the Alexandria database"}, "values": {"filled_shells": {"Rh 4d": {"electrons_per_atom": 8.7, "centre_eV": -2.05, "lower_mark_eV": -3.4, "upper_mark_eV": -0.9}, "Sn 5s": {"electrons_per_atom": 1.6, "centre_eV": -7.85, "lower_mark_eV": -8.6, "upper_mark_eV": -2.9}, "Sn 5p": {"electrons_per_atom": 3.0, "centre_eV": -3.14, "lower_mark_eV": -4.3, "upper_mark_eV": -0.8}}, "states_at_the_fermi_level_per_eV_per_atom": 0.64, "mean_states_per_eV_per_atom_in_ranges_from_the_fermi_level": {"−1.5 to 0 eV": 0.78, "−0.3 to 0 eV": 0.59, "0 to 0.3 eV": 0.63, "0 to 1.5 eV": 0.51}, "shares_at_the_fermi_level_percent": {"Rh 4d": 43, "Sn 5p": 24, "Ca 3d": 17, "Sn 5s": 2, "the rest": 15}, "states_at_the_fermi_level_per_eV_per_atom_of_its_element": {"Ca 3d": 0.27, "Rh 4d": 0.68, "Sn 5s": 0.058, "Sn 5p": 0.76}}, "ground_state": {"method": "r²SCAN", "program": "our DFT code", "energy_above_hull_meV_per_atom": 37, "magnetic_order": "none"}, "notes_on_the_results": {"notes": ["Within 1.5 eV of the Fermi level the density of states, per eV and atom and averaged over about 0.1 eV, is highest (1.98) at the lower end of that range. Within 1.5 eV of the Fermi level it is lowest (0.33) at +0.90 eV.", "The remaining notes are on the crystal's structure and ground state.", "Another structure of this formula, one from OQMD in space group C2/c, lies 34 meV per atom below the crystal."]}, "run_times": {"this_property": ["Our DFT code, r²SCAN single point with density of states, 2 runs (5 atoms, 10×10×10 k-mesh, 19×19×19 k-mesh for the density of states): 26 to 29 s each on 16 vCPUs (AMD EPYC).", "Of these, the runs added for the analysis of the shells (methods run: r²SCAN) used 6.9 vCPU-minutes.", "Of these, the runs added for the analysis of the Fermi level (methods run: r²SCAN) used 7.7 vCPU-minutes.", "A calculation may also rest on runs that weren't added for it."]}}